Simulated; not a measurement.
{"formula": "La4CSe3", "space_group": "P2/c", "property": "relaxed structure and formation energy", "method": {"name": "r²SCAN+rVV10", "program": "dft"}, "notes": ["A learned potential took the relaxation's first steps, and DFT finished it. No distortion of lower symmetry was looked for, except any that an order of spins or orbitals brings, so the crystal may be unstable against one.", "The hull is built from a list of measured and predicted phases of these elements, in the same method. Most of those were relaxed by a learned potential and then loosely by DFT, which in a few left the potential's cell as it was.", "The states at the Fermi level are averaged over about 0.1 eV.", "A label such as La1 counts that element's sites, in the structure's order.", "Our list of phases has no other structure of this formula, so none was compared."], "values": {"formation_energy_eV_per_atom": -1.783, "energy_above_hull_meV_per_atom": 5, "cohesive_energy_eV_per_atom": 5.87, "band_gap_eV": 0.0, "states_at_fermi_level_per_eV_per_atom": 0.41, "unenhanced_sommerfeld_coefficient_mJ_per_K2_per_mol_of_atoms": 0.97, "density_g_per_cm3": 6.3, "volume_Å3_per_atom": 26.52, "magnetic_order": "none", "dimensions_of_bonding": 3, "is_polar": false, "nearest_neighbours_Å": {"La–C": 2.65, "La–Se": 2.97}, "neighbours": {"La1": "2 C at 2.76 and 2.83 Å, 4 Se at 2.99 to 3.21 Å and 7 La at 3.66 to 4.04 Å [LaC₂Se₄ octahedron, angles 82 to 98°]", "La2": "1 C at 2.65 Å, 5 Se at 2.97 to 3.27 Å and 4 La at 3.84 to 3.93 Å [LaCSe₅ octahedron, uneven bonds, angles 83 to 98°]", "C": "6 La (2 at 2.65, 2 at 2.76 and 2 at 2.83 Å)", "Se1": "6 La (2 at 3.01 and 4 at 3.02 Å)", "Se2": "6 La (2 at 2.97, 2 at 3.21 and 2 at 3.27 Å)", "Se3": "6 La (2 at 2.98, 2 at 2.99 and 2 at 3.20 Å)"}, "lowest_mixture_of_other_formulas": [{"formula": "La6CSe5", "space_group": "C2/m", "share_of_atoms": 0.857, "formation_energy_eV_per_atom": -1.952, "structure_is_by_analogy": true}, {"formula": "La2C2Se", "space_group": "C2/c", "share_of_atoms": 0.089, "formation_energy_eV_per_atom": -1.157, "structure_is_from": "Alexandria"}, {"formula": "La2C", "space_group": "R-3m", "share_of_atoms": 0.054, "formation_energy_eV_per_atom": -0.22, "structure_is_by_analogy": true}], "energy_above_that_mixture_meV_per_atom": 5}, "structure": {"cell": {"a": 7.385, "b": 8.464, "c": 7.196, "beta": 109.37}, "sites": [["La", "4g", 0.2158, 0.108, 0.0025], ["La", "4g", 0.2297, 0.3482, 0.4751], ["C", "2e", 0, 0.1316, 0.25], ["Se", "2e", 0, 0.6232, 0.25], ["Se", "2f", 0.5, 0.377, 0.25], ["Se", "2f", 0.5, 0.8757, 0.25]], "relaxed_in": "r²SCAN+rVV10", "before_relaxation": {"source": "a calculated one from the Alexandria database", "space_group": "P2/c", "cell": {"a": 7.414, "b": 8.516, "c": 7.211, "beta": 109.39}, "sites": [["La", "4g", 0.2152, 0.1075, 0.0026], ["La", "4g", 0.2291, 0.3468, 0.4744], ["C", "2e", 0, 0.1325, 0.25], ["Se", "2e", 0, 0.623, 0.25], ["Se", "2f", 0.5, 0.3765, 0.25], ["Se", "2f", 0.5, 0.8759, 0.25]]}}, "notes_on_the_results": {"notes": ["Through its 2 C and 4 Se, La1 shares edges with 12 La, and corners with 6 La (La–C/Se–La 172 to 176°). Through its 1 C and 5 Se, La2 shares edges with 12 La, and corners with 6 La (La–C/Se–La 171 to 176°).", "The formation energy is relative to double hcp La, graphite and trigonal Se.", "The relaxed crystal is itself among the listed phases, one from Alexandria.", "No lower state came from starting with parallel spins."], "on_the_method": {"known_error": "On compounds with a large volume per atom in our tests, it missed measured formation enthalpies by 0.06 eV per atom and volumes by 1.7% on average. Its competing phases and elements may have used any of our builds. Put on one zero, their energies agreed within 0.13 meV per atom in nine of ten, but about one magnetic run in fifty ended in another state."}}, "run_times": {"relaxation_and_ground_state": ["The learned potential PET-MAD, first guess at the structure, which DFT may not use (16 atoms): 10 s on 4 vCPUs (Intel Xeon).", "r²SCAN+rVV10 single point (16 atoms, 24 k-points, spin-polarised): 37 s on 4 vCPUs (AMD EPYC).", "r²SCAN+rVV10 single point, 4 runs (16 atoms): from 8 s (72 k-points, light settings) to 21 s (210 k-points) on 16 vCPUs (AMD EPYC), summing to 63 s.", "r²SCAN+rVV10 relaxation (16 atoms, 120 k-points, 5 steps): 28 s on 16 vCPUs (AMD EPYC).", "r²SCAN+rVV10 single point with band energies (16 atoms, 120 k-points, bands at 174 k-points): 36 s on 16 vCPUs (AMD EPYC).", "Together these used 37 vCPU-minutes."]}}